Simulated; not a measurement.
{"formula": "La2SiO4(CN2)", "space_group": "P-1", "property": "orbital make-up of the electronic states", "method": {"name": "r²SCAN, with Löwdin's projections of the states", "program": "our DFT code", "known_error": "In our tests on 61 crystals, our DFT code and VASP agreed within 0.05 eV on a centre and 1 point on a share nine times in ten, but another choice of orbitals often changes a share by 10 to 60% of itself, and typically moves a centre by 0.1 eV, or by 0.3 for an early metal's d and 0.7 for a metal's p."}, "notes": ["Our DFT code projects the states on free atoms' orbitals, made orthogonal by Löwdin's method, and our own script averages over energy, so counts and shares are approximate.", "A shell's centre is the mean energy of the middle 80% of its filled states, over all its element's atoms, and its marks are the means around their 10% and 90% points. Its count includes its share of the bonds, so a formally empty shell has one too.", "What a shell has below the lowest energy that is counted, as in the 2s bands of N, O and F, is left out, so its count can be short.", "Energies are from the valence-band top, and states are counted down to −12 eV. A shell may have gaps between its marks, so its centre is a mean and needn't be a level. Weight in a distant band can pull a mark far out, and the centre too.", "The shares of the highest filled and the lowest empty state are means over any states that are degenerate with them. Those within 0.3 eV can differ, since a flatter band nearby can outweigh that state.", "The rest of the states lies in shells that aren't named, such as most elements' outer s, or in no orbital, as between the atoms. Most metals' empty p shells aren't projected on, so their neighbours' counts and shares take in part of that weight.", "The d shell of La is wide enough to take in part of the neighbours' states, so its weight in the filled states can be too high.", "The f shell of La is empty in the free atom, so its count is mixed in from other states, and its weight in the filled states depends much on the projection.", "r²SCAN puts the empty f levels of La too low, so their share of the lowest empty states can be too high.", "The remaining notes are on the crystal's structure and ground state.", "The gap in r²SCAN is typically 20 to 30% too narrow, by our tests."], "values": {"filled_shells": {"La 5d": {"electrons_per_atom": 1.1, "centre_eV": -3.53, "lower_mark_eV": -5.5, "upper_mark_eV": -1.1}, "La 4f": {"electrons_per_atom": 0.2, "centre_eV": -2.45, "lower_mark_eV": -4.9, "upper_mark_eV": -0.5}, "Si 3p": {"electrons_per_atom": 0.8, "centre_eV": -4.57, "lower_mark_eV": -5.1, "upper_mark_eV": -3.3}, "C 2p": {"electrons_per_atom": 1.9, "centre_eV": -4.47, "lower_mark_eV": -5.1, "upper_mark_eV": -3.7}, "O 2p": {"electrons_per_atom": 4.9, "centre_eV": -3.01, "lower_mark_eV": -5.3, "upper_mark_eV": -1.6}, "N 2p": {"electrons_per_atom": 3.8, "centre_eV": -2.76, "lower_mark_eV": -5.3, "upper_mark_eV": -0.4}}, "shares_within_0.3_eV_of_the_valence_band_top_percent": {"N 2p": 85, "O 2p": 6, "La 5d": 3, "La 4f": 3, "the rest": 3}, "shares_within_0.3_eV_of_the_conduction_band_bottom_percent": {"La 4f": 89, "La 5d": 6, "C 2p": 2, "N 2p": 1, "O 2p": 1, "the rest": 1}, "shares_of_the_highest_filled_state_percent": {"N 2p": 87, "O 2p": 5, "La 4f": 3, "La 5d": 1, "the rest": 4}, "shares_of_the_lowest_empty_state_percent": {"La 4f": 54, "La 5d": 30, "C 2p": 9, "N 2p": 3, "O 2p": 2, "the rest": 2}}, "structure": {"cell": {"a": 6.55, "b": 6.817, "c": 6.833, "alpha": 86.99, "beta": 73.47, "gamma": 74.4}, "sites": [["La", "2i", 0.0471, 0.1785, 0.2148], ["La", "2i", 0.4376, 0.2658, 0.6721], ["Si", "2i", 0.4545, 0.7999, 0.8133], ["C", "2i", 0.0618, 0.6799, 0.3047], ["O", "2i", 0.2251, 0.9816, 0.8882], ["O", "2i", 0.3687, 0.1101, 0.3669], ["O", "2i", 0.3856, 0.6348, 0.697], ["O", "2i", 0.4158, 0.2734, 0.0182], ["N", "2i", 0.0228, 0.4325, 0.7601], ["N", "2i", 0.1382, 0.7988, 0.373]], "relaxed_in": "r²SCAN", "starting_structure": "a calculated one from the Open Quantum Materials Database"}, "ground_state": {"method": "r²SCAN", "program": "our DFT code", "energy_above_hull_meV_per_atom": 0, "magnetic_order": "none"}, "run_times": {"this_property": ["Our DFT code, r²SCAN single point with density of states (20 atoms, 4×4×4 k-mesh, 9×9×9 k-mesh for the density of states): 65 s on 16 vCPUs (AMD EPYC)."]}}